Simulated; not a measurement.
{"formula": "Ti3TlN", "space_group": "Pm-3m", "property": "altermagnetism and spin splitting", "method": {"name": "r²SCAN", "program": "dft", "known_error": "Its classing of a given order agreed with a second analysis for all 137 antiferromagnets in our tests, so it is as sure as the calculated order and structure."}, "notes": ["The values leave out spin–orbit coupling.", "The remaining notes are on the crystal's structure and ground state.", "A real form can lie above another if it is made at high pressure or temperature. DFT can also misrank two forms, as r²SCAN puts rutile above anatase, and hcp Co above bcc."], "caution": "The crystal's structure or ground state is in some doubt; see the notes after the results.", "structure": {"cell": {"a": 4.207}, "sites": [["Ti", "3c", 0, 0.5, 0.5], ["Tl", "1a", 0, 0, 0], ["N", "1b", 0.5, 0.5, 0.5]], "relaxed_in": "r²SCAN", "starting_structure": "a calculated one from the Materials Project"}, "values": {"is_altermagnet": false, "largest_spin_moment_within_a_sphere_μB": 0.48}, "ground_state": {"method": "r²SCAN", "program": "dft", "energy_above_hull_meV_per_atom": 37, "magnetic_order": "antiferromagnetic"}, "notes_on_the_results": {"notes": ["In the calculated order, spins are opposed in 1/3 of the Ti–Ti pairs at 2.97 Å and in 1/3 at 4.21 Å. The real crystal's pattern can be another.", "It isn't an altermagnet, since a translation takes one spin's atoms to the other's, which makes the two spins' bands the same at every k-point. None of the orders that were searched is one.", "The remaining notes are on the crystal's structure and ground state.", "The crystal lies 37 meV per atom above another structure of this formula, one from OQMD in space group Cmcm.", "DFT often gives a metal weak moments that the real one lacks, so this one's may not be real.", "In its magnetic order, a distortion strains the crystal by up to 2.5% and shifts atoms by up to 0.03 Å, which is averaged out in the structure that is given."]}}